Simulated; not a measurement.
{"formula": "Sc4NiB14", "space_group": "P4/mnc", "property": "optical response and colour of a metal", "method": {"name": "r²SCAN", "program": "dft", "known_error": "In our tests on 21 metals, its reflectance near 633 nm missed the measured one by 4 percentage points in the median, but by 19 to 28 in copper, TiN and AuAl₂, and in an earlier test by 38 in VN."}, "notes": ["The spectrum is that of independent particles, without local fields or spin–orbit coupling. The free electrons' damping isn't calculated, but taken as 0.1 eV. The transitions between bands are smeared by 0.1 eV, and their lifetimes, which would smooth peaks and dips, are left out.", "A reflectance is a flat surface's at normal incidence, and the colour is that of its mirror reflection in daylight. They and ε are means over polarisations. The film is free-standing and has that mean ε, and the sunlight is AM1.5G. The sphere is far smaller than the wavelength, and a value for a range is a mean over photon energy.", "The lowest plasmon is taken as the first energy at which ε₁ rises through zero with an ε₂ under 2, or under 5 if that zero is sharp. The strongest peak of energy loss can lie far higher. Over 8 eV ε₁ often grazes zero, so the plasmon can be many eV wide, and another zero could have counted. Its energy hasn't been tested against measurement."], "structure": {"cell": {"a": 7.027, "c": 7.169}, "sites": [["Sc", "8h", 0.195, 0.3347, 0], ["Ni", "2a", 0, 0, 0], ["B", "4e", 0, 0, 0.3881], ["B", "8g", 0.0871, 0.5871, 0.25], ["B", "16i", 0.0384, 0.8224, 0.2297]], "relaxed_in": "r²SCAN", "starting_structure": "a guess, made by putting other elements into another crystal's structure, and relaxing or resizing it with learned potentials"}, "values": {"unscreened_plasma_energy_of_free_electrons_eV": 2.44, "least_unscreened_plasma_energy_over_polarisations_eV": 2.22, "polarisation_of_plasmon_and_onset": "along c", "lowest_plasmon_eV": 9.9, "interband_onset_eV": null, "reflectance_percent": {"450 nm": 39, "550 nm": 45, "633 nm": 48, "650 nm": 48}, "permittivity_at_633_nm": {"ε1": 1.5, "ε2": 15}, "interband_ε2": {"0.5 eV": 78, "0.75 eV": 36, "1 eV": 22, "1.25 eV": 17, "1.5 eV": 17, "2 eV": 15, "3 eV": 10, "5 eV": 8.4}, "colour_CIELAB": {"L*": 73, "a*": 1, "b*": 7, "C*": 7}, "sunlight_absorbed_by_an_opaque_piece_percent": 50, "daylight_through_a_10_nm_film_percent": 35, "width_of_hyperbolic_range_eV": 0.0, "absorption_of_a_small_sphere_in_water_um2_per_um3": {"400 to 700 nm": 17, "700 to 1350 nm": 7.3}, "mean_interband_ε2_from_800_to_2500_nm": 29}, "ground_state": {"method": "r²SCAN", "program": "dft", "energy_above_hull_meV_per_atom": 0, "magnetic_order": "none"}, "notes_on_the_results": {"notes": ["The free electrons' plasma energy is 2.44 eV (2.2 across c and 2.8 along c). The plasmon is given for light polarised along c, where the crystal conducts best. That polarisation's ε₁ first rises through zero at 2.60 eV, but with an ε₂ of 8.3 that is too damped to count as a plasmon. The lowest zero that is sharp, or has little loss, is the plasmon at 9.90 eV.", "For light polarised along c, the ε₂ of the transitions between bands is already over 1 at 0.3 eV, the lowest energy that is looked at, so no onset is given. A clear window, in which it stays under 1 just above the plasmon, is looked for only where the plasmon lies under 5 eV.", "At 633 nm, by axis, ε is 4.1 + 14i across c and −3.7 + 19i along c. Depending on the polarisation, it reflects 43% across c and 57% along c, a contrast of 13 points by the unrounded values.", "The absorption of a small sphere of it in water has no strong, clear peak between 0.5 and 5 eV, but rises to 48 μm² per μm³ by 5 eV. The sphere's plasmon needs ε₁ near −3.5 and a small ε₂.", "From 6.59 eV to 8 eV, the highest that is looked at, ε₁ is negative for one polarisation and positive for another, and that is the widest of several such stretches. But to count as hyperbolic it has to be larger in size than ε₂ in both, and no such range is 0.05 eV wide. Within that stretch it comes nearest at 7.32 eV, where ε is 1.4 + 6.3i across c and −0.89 + 5.6i along c."]}, "run_times": {"this_property": ["r²SCAN single point with independent-particle optics (38 atoms, 180 k-points, 45-point k-mesh for the optics, 277 bands, k·p interpolation between the k-points): 48 s on 16 vCPUs (AMD EPYC)."]}}